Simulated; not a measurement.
{"film": "amorphous In₂O₃", "defect": "one F in place of an O", "series": "F atoms in place of O in amorphous In₂O₃, from site to site", "method": "Plane-wave PAW DFT in our DFT code, at the one k-point (¼, ¼, ¼) and at the film's own fixed lattice. r²SCAN found the structures, with the middle of a smooth cutoff at 330 eV in the searches and then at 540 eV. HSE06, DD-PBE0 and HISS are single points at those structures, at 510 eV. DD-PBE0 has 1/ε∞ = 0.243 of exact exchange, by the film's calculated ε∞, and HISS is a double range-separated hybrid. An even number of electrons was relaxed without spin, and then tested for a lower magnetic state in r²SCAN, but not in the hybrids. \"HSE06, relaxed\" is no single point, but has each structure converged again in HSE06. At each charge DFT relaxed starting structures about the site. Where a first round of those gave a form of the wanted sort, with an even number of electrons, a learned potential proposed more. The lowest form of that sort was taken, which needn't be the lowest in the cell. Where hops were searched, it then settled, step by step, into any lower minimum that it reaches with its charge kept, either over less than 0.2 eV or, if that minimum is no hop away, by a way no higher than its lowest hop. The film wasn't annealed about it. At +1 it's the ion F⁻ at the chosen O's site, or within 2.5 Å of it. At −1, r²SCAN searched for a form that traps two further electrons on metals, of which one lies within 4.2 Å of that site or of the ion. Where there is none, or the level (+1/−1) lies over the conduction edge, it's a shallow donor as far as this search shows, and any such trap is at most metastable. Its starts had the ion at or beside its site, so that form and level are for an ion that has had no time to diffuse away. Parting into a neutral vacancy and a distant ion is often lower, and is estimated apart, where both were calculated. That adds the vacancy's formation energy to that of the added ion that is its cell's lowest in r²SCAN, with no interaction or barrier. Charge 0 wasn't searched, since all three traps of one electron that we tested gave it to the band in a larger cell. A formation energy has the Fermi level at the same method's conduction edge, counts F from ½F₂ and O from ½O₂ at rest, and has Kumagai and Oba's correction for a charge's images. A level (q/q′) is the Fermi level at which those charges' lowest forms tie. Unless they say otherwise, levels are counted from the same method's conduction edge in the perfect cell, with its atoms at rest, so a positive one is in the band. The valence edge is that cell's highest filled level, and a level under it means that the holes would rather be in the band. Two charges' forms may lie at different places, and what is calculated from both then includes the energy of that move. The edges are from a 2×2×2 mesh through Γ. Electrons that spread over more than a quarter of the atoms are the band's, and give no value. Atoms' charges and spins, lengths and harmonic wavenumbers are r²SCAN's, the last with all but the defect's own atoms held. A free energy adds the ideal gases, those atoms' modes and an O₂'s spin states, less the chosen O's three modes for each O of the film that those atoms include or replace, and no other change in the film's vibrations or edges. To see whether the glass itself had relaxed, each of r²SCAN's forms was undone and relaxed, which can miss a gain. A form one hop away wasn't, and may include one. It's the end of a hop that was recorded, and others may end lower. In, Ga and Zn count as bonded to O, F or N within 2.65, 2.35 and 2.5 Å, and to Cl within 0.35 more. Two anions are bonded within 2.1 Å, or 2.3 with Cl. A metal's count of O leaves out an added O₂. Its bond to O is broken or made if it passes that length by 0.15 Å on both sides. Coordinates are in Å from the middle of the defect's anions, or from the O that has most of a lone hole, as are a form's distances to the chosen site and to other forms. The film's change leaves out any atom that is added or taken out, with its bonds.", "film's_making": "The film is modelled by 7 cubic, periodic and stoichiometric cells of 180 atoms, with no surface and no hydrogen of their own. A learned potential cooled each from a melt, at 30 K/ps from 1,900 to 700 K, at no pressure. Most compositions were cooled more slowly, but those like this one then tend to crystallise. 5 more of this film's cells were dropped for beginning to crystallise. r²SCAN relaxed the cells to zero pressure, though a cube keeps a shear stress of about 1 GPa, and aged them: it put a vacancy (neutral, and +2) or a proton at each O, or a hydride beside each metal atom, relaxed, undid that and relaxed again, and kept any form that was over 0.04 eV lower with no O–O or metal–metal bond. A wider search can still find lower ones. A sputtered or ALD film isn't made so, and its structure may differ.", "known_errors": "At 30 sites of ten such defects in three compositions, r²SCAN's search was repeated with up to twice the starts and other random shakes. Of their 55 forms, 51 kept their energy within 0.05 eV. The other four differed by 0.3 to 0.5 eV (20 to 35% of r²SCAN's mean gap), two each way, so a search can miss a lower form. The two that fell were among the five traps beside F or Cl, so the level (+1/−1) may well be too high, there by 0.15 eV. In cells four times as large, relaxed again in r²SCAN at the lower cutoff and with no new search, 55 formation energies moved by 0.13 eV, and 39 levels by 0.12 (root mean squares; both about 9% of that gap). Those of charged added O, of two holes and of two trapped electrons moved by up to 0.5. At the same structures, 16 r²SCAN levels differed in VASP by 0.04 eV, and 47 formation energies by 0.08 (root mean squares; 3 and 6% of that gap). From each method's conduction edge, 27 two-electron levels of added O, and of N, F or Cl in an O's place, lay on average 0.60 eV higher in r²SCAN than in the RPA with G₀W₀'s edge, and 0.42 higher in HSE06 (20 and 14% of G₀W₀'s gap). DD-PBE0's and HISS's differed from the RPA's by 2 and 4% of it (root mean squares).", "lab_check": "No energy or level of this defect in an amorphous film was compared with a measurement, so those and their trends with composition are unchecked. In crystals, the enthalpies of making ZnF₂ and GaF₃ from their metals' oxides and F₂, with O₂ given off, were compared with measured ones, at 298 K and with r²SCAN's harmonic modes. HSE06's were 2.5% off (0.05 eV for each F; a root mean square), within our bar of 0.2 eV, r²SCAN's and DD-PBE0's 3%, and HISS's 6%. In crystalline In₂O₃ and ZnO, r²SCAN's search found no form that traps further electrons. That agrees with measured films of In₂O₃ and (Mg,Zn)O, in which F is a shallow donor, though most of their F gives no carrier. HSE06's gap of amorphous InGaZnO₄ is 21% under measured ones, and DD-PBE0's and HISS's are 8 to 9% over.", "cell": {"atoms": "In72 O108", "side_Å": 13.55, "film's_density_g/cm³": 6.77}, "site": "cell 2, site 152 (In4), an O that was chosen at random, apart from its cell's others", "that_O_in_the_perfect_film": {"its_metals_(and_how_many_O_each_has)": "In at 2.12 Å (6 O), In at 2.15 Å (5 O), In at 2.17 Å (5 O), In at 2.47 Å (5 O)", "Bader_charge_e": -1.29, "electron's_potential_energy_over_the_mean_at_O_eV": -0.19, "atoms_within_3.5_Å_of_it_xyz": "O 0.00 0.00 0.00; In 0.69 -1.95 0.46; In 1.27 1.74 0.08; In -1.09 -0.58 -1.78; In -1.23 0.87 1.96; O -2.53 -0.29 0.95; O 0.62 1.70 2.16; O 2.20 -1.61 -1.12; O -0.72 -2.67 -1.49; O -0.79 -2.51 1.81; O -2.15 1.17 -2.09; O -0.27 3.21 -0.09; O 0.40 -0.39 -3.20; O 1.96 1.84 -1.87; O 3.21 1.11 0.62; O 2.49 -1.79 1.68"}, "cell's_gap_eV": {"r²SCAN": 1.09, "HSE06": 2.04, "DD-PBE0": 2.66, "HISS": 2.96, "HSE06, relaxed": 2.1}, "calculated_static_permittivity_in_the_correction": 15.9, "charges": [{"charge": "+1", "starting_structures": "25", "it_is": "a fluoride ion", "its_anions": [{"atom": "F", "its_metals_(and_how_many_O_each_has)": "In at 2.17 Å (4 O), In at 2.41 Å (4 O), In at 2.60 Å (5 O)", "Bader_charge_e": -0.8}], "from_the_chosen_site_Å": 0.26, "film's_change": {"furthest_move": "O by 2.12 Å", "move_over_0.5_Å": "11 O and 11 In", "bonds_broken": "12 In–O", "bonds_made": "14 In–O"}, "atoms_within_3.5_Å_xyz": "F 0.00 0.00 0.00; In 0.23 -2.13 0.31; In -1.24 1.08 1.76; In 1.49 2.09 0.42; O -2.40 -0.39 0.96; In -1.44 -0.72 -2.12; O 1.98 -1.76 -0.79; O -0.66 2.78 0.36; O 0.66 1.57 2.37; O 2.87 0.55 0.87; O 0.46 -0.43 -2.98; O -0.96 -2.63 -1.34; O 1.93 1.93 -1.59; O -0.68 -2.36 2.10; In 2.36 -0.04 -2.25; O -2.41 1.08 -2.12", "its_own_atoms'_wavenumbers_cm⁻¹": [328, 261, 153], "formation_energy_eV": {"r²SCAN": -1.95, "HSE06": -1.78, "DD-PBE0": -1.5, "HISS": -1.41, "HSE06, relaxed": -1.77}, "of_which_the_images'_correction_in_r²SCAN_eV": 0.06, "to_add_for_a_free_energy_eV": {"against": "1 bar of F₂ and 0.2 bar of O₂"}}, {"charge": "−1", "starting_structures": "34, of which 34 shared their charge with a band, or had no bond to hold it", "no_form": "r²SCAN found none here, and the hybrids weren't tried."}], "levels_from_the_conduction_edge_eV": "None was found: in r²SCAN no form kept further electrons at the defect, so there it's probably a shallow donor.", "formation_energy_of_this_site's_bare_vacancy,_before_any_settling_elsewhere,_by_charge_eV": {"+2": {"r²SCAN": 2.24, "HSE06": 2.29, "DD-PBE0": 2.86, "HISS": 3.4, "HSE06, relaxed": 2.33}, "0": {"r²SCAN": 3.32, "HSE06": 3.08, "DD-PBE0": 3.09, "HISS": 3.58, "HSE06, relaxed": 3.06}}, "energy_of_filling_it_from_½F₂,_with_electrons_at_the_conduction_edge_eV": {"from charge 0 to +1": {"r²SCAN": -5.28, "HSE06": -4.86, "DD-PBE0": -4.59, "HISS": -4.98, "HSE06, relaxed": -4.82}, "from charge +2 to +1": {"r²SCAN": -4.19, "HSE06": -4.07, "DD-PBE0": -4.36, "HISS": -4.8, "HSE06, relaxed": -4.1}}, "if_it_parts_into_that_vacancy_and_a_distant_ion": {"added_ions_compared_in_this_cell": 2, "formation_energy_of_the_lowest_at_−1_eV": {"r²SCAN": -3.33, "HSE06": -3.22, "DD-PBE0": -3.51, "HISS": -3.95, "HSE06, relaxed": -3.26}, "its_sum_with_the_neutral_vacancy's_eV": {"r²SCAN": 0.0, "HSE06": -0.15, "DD-PBE0": -0.41, "HISS": -0.37, "HSE06, relaxed": -0.2}, "level_(+1/−1)_with_that_sum,_from_the_conduction_edge_eV": {"r²SCAN": 0.98, "HSE06": 0.82, "DD-PBE0": 0.54, "HISS": 0.52, "HSE06, relaxed": 0.78}, "note": "The bare vacancy is shallow in r²SCAN, so the band may take its electrons."}, "notes": ["At charge +1, this is the form into which it settled while its hops were searched, 0.20 eV under the first search's lowest in r²SCAN. ", "At charge +1, the film doesn't go back once the defect is undone, but in r²SCAN stays 0.06 eV over where it began."], "note_on_the_runs": "A run of rough relaxations has up to four, with the time of all and the steps of the longest.", "run_times": ["rough r²SCAN relaxations of a search, in our DFT code, 25 runs (180 atoms): 174 to 1,778 s each on 4 vCPUs (AMD EPYC, AMD EPYC 9755, Intel Xeon).", "relaxations with a learned potential, and not DFT (180 atoms): 8 s on one shared H100.", "r²SCAN relaxation and single point, in our DFT code, 5 runs (180 atoms): 180 to 544 s each on 8 vCPUs (AMD EPYC, AMD EPYC 9755, Intel Xeon).", "single points in HSE06, DD-PBE0, HISS, with the search for lower states, in our DFT code, 2 runs (180 atoms): 39 to 45 s each on one H100.", "HSE06 relaxation and single point, in our DFT code, 2 runs (180 atoms): 22 to 37 s each on one H100.", "r²SCAN force constants by finite differences, in our DFT code, 3 runs (180 atoms): 301 to 388 s each on 8 vCPUs (AMD EPYC, AMD EPYC 9755, Intel Xeon).", "the molecule F₂ in each method, with its modes, in our DFT code (2 atoms): 136 s on 8 vCPUs (AMD EPYC).", "the molecule O₂ in each method, in our DFT code (2 atoms): 53 s on one H200.", "rough r²SCAN relaxations of a search, in our DFT code (180 atoms): 54 s on 8 vCPUs (AMD EPYC).", "single points in HSE06, DD-PBE0, HISS, with the search for lower states, in our DFT code (180 atoms): 42 s on one H200.", "HSE06 relaxation and single point, in our DFT code (180 atoms): 24 s on one H200.", "single points in r²SCAN, HSE06, DD-PBE0, HISS, with the search for lower states, in our DFT code (180 atoms): 145 s on one H200.", "single points in HSE06, with the search for lower states, in our DFT code (180 atoms): 43 s on one H200."]}